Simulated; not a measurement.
{"series": "Guests put into the same voids of amorphous Zr₄₁Si₁₁N₄₈, in which only the guest changes", "guest": "Re", "host": "amorphous Zr₄₁Si₁₁N₄₈", "what": "One extra Re atom, put in turn into each cell's roomiest void and the roomiest that lies 4.5 Å or more from that, and the lowest way that was found out of the place in which it comes to rest. That can be the site of a host atom, which it has pushed away. These are single hops, often uphill or with neighbours moving too, and not a path across the film.", "method": "Plane-wave PAW DFT in our DFT code, in neutral cells at the host's own lattice, with a Gaussian smearing of 0.1 eV and no vibrational terms. r²SCAN relaxed the atoms to about 0.025 eV/Å, and ran climbing-image elastic bands to 0.06, at the one k-point (¼, ¼, ¼) and without the program's default test that a top has only one unstable direction. Its energies are single points with a search for lower electronic states, on a shifted 2×2×2 mesh, with a smooth cutoff centred on 510 eV, and are extrapolated to no smearing. PBEsol and RPBE have the same structures, scaled to the host's volume in that functional, with no relaxation or search of their own, so a very low barrier can come out negative. They start from r²SCAN's state, or for a foreign guest from V to Ni afresh, with a moment on it.", "search": "The learned potential PET-MAD-S 1.6 let the guest fall, up to six times, to any lower state that it found within 2 Å or behind a barrier under 0.3 eV. It then pulled it in up to 16 directions until it rested in a well 2 Å or more away, and relaxed up to six of those paths. r²SCAN ran up to four of the lowest. From r²SCAN's start, another learned potential then made bands to up to 32 points around the guest, and r²SCAN ran up to three of the lowest. Where r²SCAN met a lower start, both searches proposed again from there, for up to six rounds in all. r²SCAN's lowest band from the last start that moves the guest 1.8 Å or more is given, with any that ends in a well preferred.", "definitions": "The solution energy is the cell's with the guest, less the host's and that of an atom of the guest's element. Where the host relaxed to a lower state once the guest was taken out, that state is the reference (host_settled_by_eV). The barrier is the path's top over its start, and the top over the element is the sum of those two. Any settling of the glass along the path counts in its top and end. An element's reference is its crystal, relaxed in each functional: hexagonal close-packed Re. A rate is (kT/h) exp(−barrier/kT), with that prefactor assumed, for a guest that is already at the start. It ignores the hop back, and so is no rate of diffusion. Neighbours lie within 0.45 Å of the sum of the two covalent radii. Charges and volumes are Bader's, and are null where the program warned of unstable basins at or beside the guest, and for Be, whose charges proved erratic. Moments are Hirshfeld's, and in a host that is otherwise no magnet a small one on the cell alone may be an artefact. atoms_near lists those within 3.6 Å of the guest, by their x, y and z from it in Å. band is at the one k-point, and gives each image's distance of the guest from its start in Å, and its energy in eV. Of the other bands, an unfinished one was usually stopped as too high, so its top is no saddle, and one to no well ends under 0.05 eV below its top. band's_warnings are the program's own codes. estimated_change_at_a_relaxed_volume_eV comes from the pressures and the bulk modulus, and isn't included in any value.", "lab_check": "This missed its check. It rests on three loose measurements of Cu's activation energy, with a mark of 25% on average. The last probably includes the energy of solution, and our mean top over the element is 58% under it. We found no value that we could use for amorphous Ta–N, Ta–Si–N, Ti–Si–N, W–N or a carbide. In 32 scored cases in metallic glasses the same barrier was on average 53% off, and too low in all. So these single hops' barriers and rates shouldn't be taken for those of long-range diffusion. No solution energy was checked.", "known_errors": "Sites differ, so in nitrides and carbides a case's mean solution energy has a standard error of about 0.24 eV (34% of its typical size), and its mean barrier one of 0.23 eV (18%). In other hosts those are 0.16 eV (26%) and 0.18 eV (16%). A missed path leaves a barrier too high, and a missed site leaves a solution energy too high and usually its barrier too low. A settling of the glass that no run exposed counts as binding, and leaves a solution energy too low. The later rounds of the search lowered the first round's top by over 0.1 eV in 161 of 791 voids. In 5% of hops the motion across the top is chiefly the host's, so the barrier of the guest's own step may differ. In 15 cases, a search twice as hard from another seed moved 90 solution energies by a mean of 0.24 eV (31% of their mean size): 22 down and 14 up by over 0.1 eV, and at worst by 2.0. It moved 88 barriers by a mean of 0.29 eV (22% of their mean size): 22 down and 24 up by over 0.1 eV, and at worst by 2.5. It moved those 15 cases' mean barriers by a mean of 0.16 eV (12% of their mean size). Going from the one k-point to the mesh moved 1309 barriers of voids and vacancies by a mean of 0.05 eV (5% of their mean size), and a 3×3×3 mesh then moved 16 voids' barriers by a mean of 0.02 eV (1% of their mean size). VASP's r²SCAN, on the same structures, differed from 23 barriers by a mean of 0.005 eV (0.5% of their mean size). The test of a top's order left 13 voids' barriers unchanged, 12 of them in metallic glasses. Three more, in trial cells of nitrides, gave no comparison, as the repeat found a lower start. No larger cell was tried.", "the_host": {"cells": "3 periodic cells with no surface, chosen from four or five for a low energy and no strong Bragg peak, though so small a cell can be partly ordered or demixed. Learned potentials quenched them from the melt (NEP89, under 1 GPa, at about 100 and 500 K/ps; PET-MAD-S 1.6 at about 200 K/ps), with springs to keep hot anions from pairing. The learned PET-MAD-S 1.6 annealed each briefly and kept whichever of 430 or more local disturbances, swaps of unlike atoms among them, lowered it, and r²SCAN relaxed it to about zero stress. Such a glass can still settle further, and a deposited film can be more porous, less pure or crystalline.", "atoms_in_a_cell": {"N": 54, "Si": 12, "Zr": 46}, "in_r²SCAN_without_spin": {"density_g_cm3": 5.44, "one_cell's_rough_bulk_modulus_GPa": 140, "states_at_the_Fermi_level_per_eV_and_atom": 0.15}}, "over_the_voids": {"solution_energy_eV": {"count": 6, "mean": {"r²SCAN": 1.73, "PBEsol": 1.39, "RPBE": 1.81}, "r²SCAN's_range": [2.4], "r²SCAN's_standard_error": 0.24, "methods'_agreement_beyond_0.05_eV": {"on_each_member's_sign": {"agree": 6, "disagree": 0}, "on_each_pair's_order": {"agree": 13, "disagree": 2}}}, "barrier_eV": {"count": 6, "mean": {"r²SCAN": 1.31, "PBEsol": 1.29, "RPBE": 1.26}, "r²SCAN's_range": [0.7, 1.86], "r²SCAN's_standard_error": 0.17, "methods'_agreement_beyond_0.05_eV": {"on_each_member's_sign": {"agree": 6, "disagree": 0}, "on_each_pair's_order": {"agree": 11, "disagree": 1, "too_close_to_tell": 3}}}, "top_over_the_element_eV": {"count": 6, "mean": {"r²SCAN": 3.04, "PBEsol": 2.67, "RPBE": 3.07}, "r²SCAN's_range": [4.26], "r²SCAN's_standard_error": 0.29, "methods'_agreement_beyond_0.05_eV": {"on_each_member's_sign": {"agree": 6, "disagree": 0}, "on_each_pair's_order": {"agree": 13, "disagree": 0, "too_close_to_tell": 2}}}}, "voids": [{"cell": 1, "solution_energy_eV": {"r²SCAN": 2.4, "PBEsol": 2.14, "RPBE": 2.41}, "barrier_eV": {"r²SCAN": 1.86, "PBEsol": 1.64, "RPBE": 1.85}, "top_over_the_element_eV": {"r²SCAN": 4.26, "PBEsol": 3.79, "RPBE": 4.25}, "end_over_start_eV": {"r²SCAN": 1.19, "PBEsol": 1.41, "RPBE": 1.24}, "barrier_in_VASP_on_the_same_structures_eV": {"r²SCAN": 1.86}, "log10_of_the_hop's_rate_per_s": {"100 °C": {"r²SCAN": -12.2, "PBEsol": -9.3, "RPBE": -12.0, "spread": 2.9}, "400 °C": {"r²SCAN": -0.8, "PBEsol": 0.8, "RPBE": -0.7, "spread": 1.6}}, "in_r²SCAN": {"start's_distance_from_the_void_Å": 0.6, "at_the_start": {"neighbours": {"N": {"count": 3, "shortest_Å": 2.09, "mean_Å": 2.1}, "Zr": {"count": 7, "shortest_Å": 2.72, "mean_Å": 2.87}}, "charge_e": -0.23, "volume_Å³": 21.6, "moment_μB": 0.0}, "host_atoms_displaced_over_1_Å_at_the_start": {"Zr": 1}, "rise_in_the_cell's_pressure_on_insertion_GPa": 0.64, "estimated_change_at_a_relaxed_volume_eV": {"solution_energy": -0.01, "barrier": 0.01}, "at_the_top": {"neighbours": {"N": {"count": 3, "shortest_Å": 2.12, "mean_Å": 2.25}, "Si": {"count": 1, "shortest_Å": 2.43, "mean_Å": 2.43}, "Zr": {"count": 6, "shortest_Å": 2.69, "mean_Å": 3.08}}, "charge_e": 0.07, "volume_Å³": 20.8, "moment_μB": 0.4, "cell's_moment_μB": 0.9, "moment's_size_in_each_method_μB": {"r²SCAN": 0.4, "PBEsol": 0.0, "RPBE": 0.2}}, "moving_most_across_the_top": "the guest", "at_the_end": {"neighbours": {"N": {"count": 3, "shortest_Å": 2.17, "mean_Å": 2.29}, "Si": {"count": 2, "shortest_Å": 2.34, "mean_Å": 2.49}, "Zr": {"count": 6, "shortest_Å": 2.57, "mean_Å": 3.0}}, "charge_e": -0.64, "volume_Å³": 22.7, "moment_μB": 0.0}, "jump_Å": 2.98, "neighbours_left_behind": 6, "other_atoms_that_moved_over_1_Å": ["Zr 1.1"], "band": [[0.0, 0.0], [0.0, 0.13], [0.1, 0.1], [0.1, 0.14], [0.3, 0.62], [0.9, 1.62], [1.5, 1.82], [2.0, 1.31], [2.3, 0.78], [2.6, 1.26], [3.0, 1.16]], "band's_warnings": ["neb_end_point"], "other_bands'_tops_eV": ["1.91", "1.92", "1.92", "2.32 (unfinished)", "2.84 (unfinished)"], "moved_with_spin": false, "rise_in_the_cell's_pressure_from_start_to_top_GPa": -0.4}}, {"cell": 1, "solution_energy_eV": {"r²SCAN": 1.87, "PBEsol": 1.21, "RPBE": 1.93}, "barrier_eV": {"r²SCAN": 1.56, "PBEsol": 1.56, "RPBE": 1.32}, "top_over_the_element_eV": {"r²SCAN": 3.43, "PBEsol": 2.78, "RPBE": 3.25}, "end_over_start_eV": {"r²SCAN": 1.43, "PBEsol": 1.59, "RPBE": 1.25}, "log10_of_the_hop's_rate_per_s": {"100 °C": {"r²SCAN": -8.2, "PBEsol": -8.2, "RPBE": -5.0, "spread": 3.2}, "400 °C": {"r²SCAN": 1.5, "PBEsol": 1.5, "RPBE": 3.2, "spread": 1.7}}, "in_r²SCAN": {"start's_distance_from_the_void_Å": 3.6, "at_the_start": {"neighbours": {"N": {"count": 4, "shortest_Å": 2.06, "mean_Å": 2.2}, "Si": {"count": 1, "shortest_Å": 2.44, "mean_Å": 2.44}, "Zr": {"count": 8, "shortest_Å": 2.82, "mean_Å": 3.11}}, "charge_e": 0.16, "volume_Å³": 17.3, "moment_μB": 0.0, "cell's_moment_μB": 0.4}, "host_atoms_displaced_over_1_Å_at_the_start": {"Zr": 1}, "rise_in_the_cell's_pressure_on_insertion_GPa": -0.04, "estimated_change_at_a_relaxed_volume_eV": {"solution_energy": 0.0, "barrier": -0.02}, "at_the_top": {"neighbours": {"N": {"count": 3, "shortest_Å": 1.92, "mean_Å": 2.03}, "Zr": {"count": 7, "shortest_Å": 2.65, "mean_Å": 2.94}}, "charge_e": 0.21, "volume_Å³": 18.4, "moment_μB": 0.0, "atoms_near": "N 1.07 -1.27 -0.96; N -0.74 1.37 1.35; N -1.53 -1.44 0.26; Zr 0.26 -0.33 2.62; Zr -2.09 -0.51 -1.65; Zr 1.01 0.53 -2.57; Zr -0.90 2.61 -0.86; Zr 0.17 -2.97 0.27; N 1.95 0.80 2.27; Zr -2.85 -0.35 1.38; N 0.92 -2.22 2.19; N -1.77 1.46 -2.37; Zr 1.00 2.70 1.71; N -0.55 -0.87 -3.30"}, "moving_most_across_the_top": "N, 2.1 Å from the guest", "at_the_end": {"neighbours": {"N": {"count": 3, "shortest_Å": 1.96, "mean_Å": 2.04}, "Zr": {"count": 7, "shortest_Å": 2.61, "mean_Å": 2.93}}, "charge_e": 0.05, "volume_Å³": 18.7, "moment_μB": 0.0}, "jump_Å": 2.14, "neighbours_left_behind": 6, "other_atoms_that_moved_over_1_Å": [], "band": [[0.0, 0.0], [0.5, 0.11], [0.5, 0.12], [0.6, 0.54], [0.9, 0.81], [1.4, 1.25], [1.8, 1.53], [2.1, 1.39]], "other_bands'_tops_eV": ["1.58", "1.75 (unfinished)", "2.19 (unfinished)", "2.31 (unfinished)", "2.52 (unfinished)"], "moved_with_spin": false, "rise_in_the_cell's_pressure_from_start_to_top_GPa": 0.79}}, {"cell": 2, "barrier_eV": {"PBEsol": 1.27, "RPBE": 1.32}, "end_over_start_eV": {"PBEsol": 0.89, "RPBE": 0.89}, "log10_of_the_hop's_rate_per_s": {"100 °C": {"r²SCAN": -4.4, "PBEsol": -4.2, "RPBE": -4.9, "spread": 0.7}, "400 °C": {"r²SCAN": 3.6, "PBEsol": 3.7, "RPBE": 3.3, "spread": 0.4}}, "host_settled_by_eV": {"r²SCAN": 0.23}, "in_r²SCAN": {"start's_distance_from_the_void_Å": 1.2, "at_the_start": {"neighbours": {"N": {"count": 2, "shortest_Å": 2.09, "mean_Å": 2.17}, "Si": {"count": 2, "shortest_Å": 2.35, "mean_Å": 2.4}, "Zr": {"count": 6, "shortest_Å": 2.79, "mean_Å": 3.03}}, "charge_e": -0.46, "volume_Å³": 21.6, "moment_μB": 0.0, "cell's_moment_μB": 0.5, "atoms_near": "N -2.01 0.01 -0.60; N -0.41 -2.20 -0.02; Si 1.93 -1.31 0.30; Si 0.67 2.34 0.29; Zr -0.94 1.24 -2.32; Zr 2.14 0.38 -1.80; Zr -2.22 1.82 0.62; Zr -2.35 -1.79 0.77; Zr 0.07 -2.38 -2.00; N 0.06 -0.51 -3.25; N -1.47 -1.24 2.73; Zr 2.89 1.08 1.58"}, "host_atoms_displaced_over_1_Å_at_the_start": {}, "rise_in_the_cell's_pressure_on_insertion_GPa": 0.39, "estimated_change_at_a_relaxed_volume_eV": {"solution_energy": 0.01, "barrier": -0.01}, "at_the_top": {"neighbours": {"N": {"count": 3, "shortest_Å": 2.33, "mean_Å": 2.45}, "Si": {"count": 2, "shortest_Å": 2.4, "mean_Å": 2.42}, "Zr": {"count": 6, "shortest_Å": 2.76, "mean_Å": 3.07}}, "charge_e": -0.43, "volume_Å³": 20.8, "moment_μB": 0.0, "cell's_moment_μB": 0.3}, "moving_most_across_the_top": "N, 2.7 Å from the guest", "at_the_end": {"neighbours": {"N": {"count": 2, "shortest_Å": 2.22, "mean_Å": 2.44}, "Si": {"count": 2, "shortest_Å": 2.33, "mean_Å": 2.41}, "Zr": {"count": 5, "shortest_Å": 2.63, "mean_Å": 3.01}}, "charge_e": -0.68, "volume_Å³": 21.5, "moment_μB": 0.0}, "jump_Å": 1.8, "neighbours_left_behind": 5, "other_atoms_that_moved_over_1_Å": [], "band": [[0.0, 0.0], [0.2, 0.14], [0.3, 0.33], [0.6, 0.55], [1.0, 1.06], [1.4, 1.24], [1.5, 0.83], [1.5, 0.8], [1.7, 0.91], [1.8, 0.84]], "band's_warnings": ["neb_end_point"], "other_bands'_tops_eV": ["1.48 (unfinished)", "1.90 (unfinished)", "1.91 (unfinished)", "2.45 (unfinished)", "3.02 (unfinished)"], "moved_with_spin": false, "rise_in_the_cell's_pressure_from_start_to_top_GPa": -0.49}}, {"cell": 2, "solution_energy_eV": {"r²SCAN": 1.61, "PBEsol": 1.54, "RPBE": 1.85}, "barrier_eV": {"PBEsol": 0.79, "RPBE": 0.98}, "top_over_the_element_eV": {"r²SCAN": 2.64, "PBEsol": 2.33, "RPBE": 2.83}, "end_over_start_eV": {"r²SCAN": 0.83, "PBEsol": 0.57, "RPBE": 0.83}, "log10_of_the_hop's_rate_per_s": {"100 °C": {"r²SCAN": -1.0, "PBEsol": 2.2, "RPBE": -0.4, "spread": 3.2}, "400 °C": {"r²SCAN": 5.4, "PBEsol": 7.2, "RPBE": 5.8, "spread": 1.8}}, "in_r²SCAN": {"start's_distance_from_the_void_Å": 1.0, "at_the_start": {"neighbours": {"N": {"count": 2, "shortest_Å": 2.23, "mean_Å": 2.25}, "Si": {"count": 3, "shortest_Å": 2.38, "mean_Å": 2.45}, "Zr": {"count": 5, "shortest_Å": 2.55, "mean_Å": 2.94}}, "charge_e": -0.62, "volume_Å³": 20.3, "moment_μB": 0.0, "atoms_near": "N 1.87 -0.79 0.91; N -0.11 1.19 1.94; Si -1.16 -0.23 -2.07; Si -1.31 -1.91 0.81; Si -0.58 2.10 -1.26; Zr -2.20 0.94 0.88; Zr 2.54 0.49 -0.69; Zr 1.46 -2.58 -0.19; Zr 1.11 -0.31 2.80; N -2.05 2.60 -0.36; N -1.36 1.41 -2.74; Zr 1.17 2.83 1.64; N 2.42 -1.76 -1.97; N 2.64 2.42 0.12"}, "host_atoms_displaced_over_1_Å_at_the_start": {"N": 1, "Si": 1}, "rise_in_the_cell's_pressure_on_insertion_GPa": 0.51, "estimated_change_at_a_relaxed_volume_eV": {"solution_energy": -0.01, "barrier": -0.01}, "at_the_top": {"neighbours": {"N": {"count": 2, "shortest_Å": 2.15, "mean_Å": 2.21}, "Si": {"count": 2, "shortest_Å": 2.34, "mean_Å": 2.46}, "Zr": {"count": 5, "shortest_Å": 2.74, "mean_Å": 2.9}}, "charge_e": -0.57, "volume_Å³": 21.3, "moment_μB": 0.0, "atoms_near": "N 2.10 -0.44 0.13; N -2.12 -0.03 -0.81; Si -1.19 1.31 -1.52; Si -1.21 -0.59 2.20; Zr 1.81 1.59 1.29; Zr 1.31 -2.00 -1.37; N 0.18 -2.77 0.59; Zr 1.45 -1.50 1.98; Zr -1.79 -2.28 -0.40; N -0.70 -1.71 -2.50; Zr 2.59 0.74 -1.70; N -1.44 2.88 -0.86; N -2.54 -1.71 1.63; Si -0.54 3.40 0.57; N 1.87 0.34 3.01"}, "moving_most_across_the_top": "the guest", "at_the_end": {"neighbours": {"N": {"count": 3, "shortest_Å": 2.14, "mean_Å": 2.26}, "Si": {"count": 2, "shortest_Å": 2.38, "mean_Å": 2.47}, "Zr": {"count": 5, "shortest_Å": 2.74, "mean_Å": 2.88}}, "charge_e": -0.33, "volume_Å³": 20.2, "moment_μB": 0.0}, "jump_Å": 2.42, "neighbours_left_behind": 6, "other_atoms_that_moved_over_1_Å": ["Si 1.4", "N 1.0"], "band": [[0.0, 0.0], [1.0, 0.27], [1.4, 0.41], [1.5, 0.36], [1.6, 0.72], [2.4, 1.06], [2.4, 0.88]], "other_bands'_tops_eV": ["1.41", "1.66 (unfinished)", "1.89 (unfinished)", "2.11 (unfinished)", "2.16 (unfinished)"], "moved_with_spin": false, "rise_in_the_cell's_pressure_from_start_to_top_GPa": -1.17}}, {"cell": 3, "solution_energy_eV": {"r²SCAN": 1.14, "PBEsol": 0.73, "RPBE": 1.18}, "barrier_eV": {"r²SCAN": 1.43, "PBEsol": 1.57, "RPBE": 1.29}, "top_over_the_element_eV": {"r²SCAN": 2.57, "PBEsol": 2.3, "RPBE": 2.47}, "end_over_start_eV": {"r²SCAN": -0.78, "PBEsol": -0.56, "RPBE": -0.67}, "log10_of_the_hop's_rate_per_s": {"100 °C": {"r²SCAN": -6.4, "PBEsol": -8.3, "RPBE": -4.5, "spread": 3.8}, "400 °C": {"r²SCAN": 2.4, "PBEsol": 1.4, "RPBE": 3.5, "spread": 2.1}}, "host_settled_by_eV": {"r²SCAN": 0.12}, "in_r²SCAN": {"start's_distance_from_the_void_Å": 1.7, "at_the_start": {"neighbours": {"N": {"count": 3, "shortest_Å": 2.0, "mean_Å": 2.13}, "Si": {"count": 3, "shortest_Å": 2.38, "mean_Å": 2.62}, "Zr": {"count": 6, "shortest_Å": 2.72, "mean_Å": 3.12}}, "charge_e": -0.13, "volume_Å³": 19.9, "moment_μB": 0.0}, "host_atoms_displaced_over_1_Å_at_the_start": {"N": 1}, "rise_in_the_cell's_pressure_on_insertion_GPa": 0.63, "estimated_change_at_a_relaxed_volume_eV": {"solution_energy": -0.03, "barrier": -0.03}, "at_the_top": {"neighbours": {"N": {"count": 1, "shortest_Å": 2.45, "mean_Å": 2.45}, "Si": {"count": 2, "shortest_Å": 2.36, "mean_Å": 2.38}, "Zr": {"count": 6, "shortest_Å": 2.71, "mean_Å": 2.92}}, "charge_e": -1.09, "volume_Å³": 22.9, "moment_μB": 0.0, "atoms_near": "Si 0.42 1.80 -1.47; Si 1.63 -1.67 -0.55; N -0.70 -1.73 1.59; Zr 1.23 -0.78 2.29; Zr -1.88 0.06 2.06; Zr 0.59 2.21 1.78; Zr -2.61 -0.69 -1.08; N 0.49 -2.32 -1.79; Zr 0.86 -0.51 -2.88; N 2.51 0.91 1.63; Zr 3.01 0.92 -0.41; N 0.09 0.71 3.20; Si -0.89 3.29 -0.37; Si -1.58 1.43 -2.71"}, "moving_most_across_the_top": "the guest", "at_the_end": {"neighbours": {"Si": {"count": 4, "shortest_Å": 2.35, "mean_Å": 2.46}, "Zr": {"count": 6, "shortest_Å": 2.76, "mean_Å": 3.1}}, "charge_e": -1.71, "volume_Å³": 24.9, "moment_μB": 0.0}, "jump_Å": 2.47, "neighbours_left_behind": 6, "other_atoms_that_moved_over_1_Å": ["Si 2.2", "Si 1.4", "Si 1.3", "N 1.2"], "band": [[0.0, 0.0], [0.7, 0.6], [1.2, 1.02], [1.8, 1.51], [2.2, 1.05], [2.4, 0.41], [2.4, -0.37], [2.4, -0.17], [2.4, -0.39], [2.5, -0.79], [2.5, -0.75]], "band's_warnings": ["neb_end_point"], "other_bands'_tops_eV": ["1.51", "1.59", "1.81 (unfinished)", "2.45 (unfinished)", "2.64 (unfinished)"], "moved_with_spin": false, "rise_in_the_cell's_pressure_from_start_to_top_GPa": 0.35}}, {"cell": 3, "doubts": ["Some of these results are doubtful; see the notes after them."], "solution_energy_eV": {"r²SCAN": 2.33, "PBEsol": 1.8, "RPBE": 2.34}, "barrier_eV": {"r²SCAN": 0.7, "PBEsol": 0.89, "RPBE": 0.79}, "top_over_the_element_eV": {"r²SCAN": 3.03, "PBEsol": 2.69, "RPBE": 3.13}, "end_over_start_eV": {"r²SCAN": 0.04, "PBEsol": 0.31, "RPBE": -0.03}, "log10_of_the_hop's_rate_per_s": {"100 °C": {"r²SCAN": 3.4, "PBEsol": 0.8, "RPBE": 2.2, "spread": 2.6}, "400 °C": {"r²SCAN": 7.9, "PBEsol": 6.5, "RPBE": 7.2, "spread": 1.4}}, "in_r²SCAN": {"start's_distance_from_the_void_Å": 0.4, "at_the_start": {"neighbours": {"N": {"count": 3, "shortest_Å": 2.12, "mean_Å": 2.19}, "Si": {"count": 1, "shortest_Å": 2.44, "mean_Å": 2.44}, "Zr": {"count": 7, "shortest_Å": 2.77, "mean_Å": 2.97}}, "charge_e": -0.15, "volume_Å³": 19.7, "moment_μB": 0.0}, "host_atoms_displaced_over_1_Å_at_the_start": {}, "rise_in_the_cell's_pressure_on_insertion_GPa": 0.25, "estimated_change_at_a_relaxed_volume_eV": {"solution_energy": 0.0, "barrier": 0.0}, "at_the_top": {"neighbours": {"N": {"count": 2, "shortest_Å": 2.2, "mean_Å": 2.3}, "Si": {"count": 1, "shortest_Å": 2.43, "mean_Å": 2.43}, "Zr": {"count": 8, "shortest_Å": 2.78, "mean_Å": 3.09}}, "charge_e": -0.57, "volume_Å³": 22.2, "moment_μB": 0.5, "cell's_moment_μB": 0.9, "moment's_size_in_each_method_μB": {"r²SCAN": 0.5, "PBEsol": 0.0, "RPBE": 0.3}}, "moving_most_across_the_top": "the guest", "at_the_end": {"neighbours": {"N": {"count": 2, "shortest_Å": 1.91, "mean_Å": 1.99}, "Si": {"count": 1, "shortest_Å": 2.36, "mean_Å": 2.36}, "Zr": {"count": 5, "shortest_Å": 2.59, "mean_Å": 2.96}}, "charge_e": -0.24, "volume_Å³": 22.4, "moment_μB": 0.0}, "jump_Å": 2.43, "neighbours_left_behind": 7, "other_atoms_that_moved_over_1_Å": ["N 1.1"], "band": [[0.0, 0.0], [0.0, 0.21], [0.1, 0.31], [0.1, 0.23], [0.2, 0.49], [0.5, 0.8], [1.4, 0.27], [1.5, -0.23], [1.9, 0.11], [2.4, -0.43], [2.4, 0.1]], "band's_warnings": ["neb_end_point"], "other_bands'_tops_eV": ["1.08", "1.12", "1.33 (unfinished)", "2.70 (unfinished)", "3.29 (unfinished)"], "moved_with_spin": false, "rise_in_the_cell's_pressure_from_start_to_top_GPa": -0.4}, "notes_on_the_results": {"doubts": ["Between its ends the band dips 0.4 eV below both, so the barrier isn't that of leaving the lowest state on the way."]}}], "run_times": ["a search for paths on the learned potential PET-MAD-S 1.6 (113 atoms): 5,251 s on 16 vCPUs (AMD EPYC).", "r²SCAN relaxations and elastic bands in our DFT code, for a guest in a void, 12 runs (113 atoms): 67 to 181 s each on one H100.", "searches for saddles and their ends with a learned potential, and not DFT, 6 runs (113 atoms): 58 to 188 s each on one shared H100.", "searches for lower electronic states, and single points in r²SCAN, PBEsol and RPBE, in our DFT code, 8 runs (112 to 113 atoms): 29 to 142 s each on one H100.", "r²SCAN relaxation of an element's crystal in our DFT code (2 atoms): 13 s on 8 vCPUs (AMD EPYC).", "PBEsol relaxation of an element's crystal in our DFT code (2 atoms): 9 s on 8 vCPUs (AMD EPYC).", "RPBE relaxation of an element's crystal in our DFT code (2 atoms): 10 s on 8 vCPUs (AMD EPYC).", "searches for lower electronic states, and single points in r²SCAN, PBEsol and RPBE, in our DFT code, 3 runs (112 atoms): 25 to 44 s each on one H200."]}